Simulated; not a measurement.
{"formula": "C12H13NO3", "space_group": "P2_1", "property": "effective masses", "method": {"name": "r²SCAN+rVV10 without spin–orbit coupling or phonons, as the bare bands' conductivity masses, averaged over each edge's carriers at 300 K", "program": "The DFT code and BoltzTraP2 26.3.1"}, "notes": ["A carrier's mass is the harmonic mean over directions.", "The distance to the next band is the least at one k-point, among the states within 0.1 eV of the edge.", "A density-of-states mass gives the effective density of states at 300 K, and can lie under the conductivity mass where a band isn't parabolic.", "Values are capped at 50 mₑ. A heavier mass is only rough, and the interpolation's noise can make it far too light.", "Coordinates of k are in the reciprocal axes of the conventional cell.", "The remaining notes are on the crystal's structure and ground state.", "In a crystal of molecules, the gap in r²SCAN+rVV10 was typically 35 to 45% narrower than by G₀W₀ in our tests."], "caution": "Some of these results are doubtful; see the notes after them.", "values": {"electron_mass_mₑ": 11, "electron_masses_by_direction_mₑ": {"along b": 4.0, "along a": "over 50", "normal to the ab plane": "over 50"}, "electron_density_of_states_mass_mₑ": 10, "effective_density_of_conduction_states_at_300_K_per_cm3": 8.1e+20, "conduction_bottom_at": "zone-boundary point k = (0.5, 0, 0)", "distance_to_the_next_conduction_band_eV": 0.32, "hole_mass_mₑ": 15, "hole_masses_by_direction_mₑ": {"along [10−1]": 8.4, "along b": 14, "at 23° from [101]": "over 50"}, "hole_density_of_states_mass_mₑ": 13, "effective_density_of_valence_states_at_300_K_per_cm3": 1.2e+21, "valence_top_at": "Γ", "distance_to_the_next_valence_band_eV": 0.0}, "structure": {"cell": {"a": 7.295, "b": 6.388, "c": 11.036, "beta": 93.79}, "sites": [["C", "2a", 0.0613, 0, 0.4741], ["C", "2a", 0.0836, 0.5179, 0.6332], ["C", "2a", 0.1145, 0.0362, 0.0303], ["C", "2a", 0.1588, 0.1446, 0.2511], ["C", "2a", 0.1624, 0.0543, 0.9108], ["C", "2a", 0.1976, 0.1651, 0.1199], ["C", "2a", 0.2718, 0.7671, 0.2658], ["C", "2a", 0.2838, 0.9869, 0.319], ["C", "2a", 0.2906, 0.2029, 0.88], ["C", "2a", 0.3283, 0.3115, 0.0888], ["C", "2a", 0.3781, 0.9622, 0.544], ["C", "2a", 0.3738, 0.3318, 0.9691], ["H", "2a", 0.0122, 0.923, 0.0538], ["H", "2a", 0.0994, 0.9529, 0.8412], ["H", "2a", 0.1304, 0.7108, 0.259], ["H", "2a", 0.173, 0.2962, 0.2971], ["H", "2a", 0.3251, 0.7639, 0.176], ["H", "2a", 0.3228, 0.2215, 0.7862], ["H", "2a", 0.3747, 0.0974, 0.6042], ["H", "2a", 0.3512, 0.6598, 0.3252], ["H", "2a", 0.3526, 0.8216, 0.5965], ["H", "2a", 0.3945, 0.411, 0.1583], ["H", "2a", 0.4245, 0.0456, 0.3176], ["H", "2a", 0.4725, 0.4498, 0.9461], ["H", "2a", 0.5113, 0.952, 0.5054], ["O", "2a", -0.0112, 0.4929, 0.4218], ["O", "2a", 0.0318, 0.5798, 0.7411], ["O", "2a", 0.2423, 0.475, 0.62], ["N", "2a", 0.2365, 0.9886, 0.446]], "relaxed_in": "r²SCAN+rVV10", "starting_structure": "a measured one from the Crystallography Open Database"}, "ground_state": {"method": "r²SCAN+rVV10", "program": "dft", "energy_above_hull_meV_per_atom": 186, "magnetic_order": "none"}, "notes_on_the_results": {"notes": ["Electrons, whose edge lies at the zone-boundary point k = (0.5, 0, 0): 4.05 mₑ along b, 72 along a and 2100 normal to the ab plane, with a harmonic mean of 11.5. Their density-of-states mass, with all bands and valleys, is 10.1 mₑ. At the edge's own wavevector, the next band lies 0.63 eV higher. Among the states within 0.1 eV of the edge, that vertical distance falls to about 0.32 eV.", "Holes, whose edge lies at Γ: 8.43 mₑ along [10−1], 14.5 along b and 52 at 23° from [101], with a harmonic mean of 14.5. Their density-of-states mass, with all bands and valleys, is 13.2 mₑ. At the edge's own wavevector, the next band lies 0.04 eV lower. Among the states within 0.1 eV of the edge, that vertical distance falls to zero.", "HSE06 puts the valence top at zone-boundary point k = (0, 0, 0.5), so the holes' masses may differ from these.", "The remaining notes are on the crystal's structure and ground state.", "Its volume ends 7% smaller than in the measured structure from which it began. The calculation leaves out thermal and zero-point expansion."], "on_the_method": {"known_error": "We have no test on crystals of molecules or on bands as narrow as its electrons' and holes', whose masses depend strongly on the functional, and whose real carriers often hop as small polarons."}}, "run_times": {"this_property": ["r²SCAN+rVV10 single point with band energies, 6 runs (58 atoms, 18 k-points): from 8 s (bands at 1 k-point) to 83 s (bands at 320 k-points) on 16 vCPUs (AMD EPYC), summing to 5.1 min.", "BoltzTraP2, band interpolation and Boltzmann transport (58 atoms, 8 bands, 528 irreducible k-points): 6 s on 4 vCPUs (AMD EPYC).", "Together these used 82 vCPU-minutes."]}}